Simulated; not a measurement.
{"formula": "Hf3Pd4Bi2Sb2", "space_group": "I-42m", "property": "lattice thermal conductivity", "of": {"temperature_K": 300}, "method": {"name": "the phonons' Boltzmann equation with three-phonon, four-phonon and isotope scattering, and wave-like tunnelling between branches, on forces from r²SCAN", "program": "The DFT code, phono3py 4.13 and FourPhonon 1.3, with our own scripts for the force constants", "known_error": "In our test of r²SCAN near 300 K on 44 crystals that are bonded in three dimensions, it lay typically 13% above single crystals' measured values and 50% above polycrystals', and one in ten was off by a factor of 2."}, "notes": ["The crystal is taken as perfectly ordered, and any mixing of its elements on one kind of site, as in a solid solution, would usually lower the conductivity, and greatly if their masses differ widely.", "The conductivity is a mean over directions, for the perfect lattice as it is at 0 K, whether or not that survives to this temperature.", "The force constants were fitted to the forces in 126 randomly displaced supercells, with Born charges found by perturbation theory with r²SCAN.", "The strongest bonds set the cubic forces' share, which says little of a loosely held atom.", "The carriers' medians are weighted by the heat that each mode carries, and that of the free path needn't be the product of the other two. These medians follow whichever modes still carry the heat, so more scattering can raise them.", "Branches are counted from the lowest at each wavevector.", "The phonons' mesh has 810 wavevectors, and a listed mode's share of the heat is that of all its equivalent wavevectors together. The modes nearest Γ also stand for the longer waves that the mesh misses, so their shares, and those of the lowest frequencies, depend on the mesh.", "Tunnelling between branches is in the conductivity, and is left out of the shares of the heat and of the medians.", "An element's sites are numbered in the order in which the structure lists them.", "Wavevectors q are in the reciprocal axes of the conventional cell.", "The vibrations are calculated without spin–orbit coupling, which can shift them with such heavy atoms.", "The remaining notes are on the crystal's structure and ground state.", "Without spin–orbit coupling, the gap in r²SCAN of a compound of Pb, Bi or Po can be far wider than the real one, as it is in PbTe and Bi₂Te₃."], "structure": {"cell": {"a": 6.366, "c": 12.676}, "sites": [["Hf", "2a", 0, 0, 0], ["Hf", "4d", 0, 0.5, 0.25], ["Pd", "8i", 0.2375, 0.2375, 0.1334], ["Bi", "4c", 0, 0.5, 0], ["Sb", "4e", 0, 0, 0.2608]], "relaxed_in": "r²SCAN", "starting_structure": "a calculated one from the Open Quantum Materials Database"}, "values": {"conductivity_W_per_m_K": 5.9, "conductivity_by_axis_W_per_m_K": {"a": 6.0, "b": 6.0, "c": 5.7}, "isotopically_pure_conductivity_W_per_m_K": 5.9, "conductivity_in_100_nm_grains_W_per_m_K": 2.9, "conductivity_by_axis_within_one_100_nm_grain_W_per_m_K": {"a": 3.0, "b": 3.0, "c": 2.7}, "frequency_below_which_heat_is_carried_in_100_nm_grains_cm-1": {"50%": 45, "90%": 113}, "percent_of_heat_by_the_lowest_three_branches_in_100_nm_grains": 71, "lattice_thermal_diffusivity_mm2_per_s": 3.5, "isochoric_heat_capacity_MJ_per_m3_K": 1.71, "heat_carriers": {"median_free_path_nm": 100, "median_speed_km_per_s": 1.9, "median_lifetime_ps": 49, "percent_of_heat_capacity_that_carries_half_the_heat": 0.68}, "frequency_below_which_heat_is_carried_cm-1": {"50%": 35, "90%": 84}, "percent_of_heat_by_frequency_cm-1": {"0 to 20": 20, "20 to 40": 42, "40 to 60": 21, "60 to 80": 5, "80 to 100": 4, "100 to 120": 2, "over 120": 4}, "percent_of_heat_by_branch": {"1": 25, "2": 30, "3": 30, "4": 1, "5": 1, "6": 1, "7 to 33": 11}, "modes_that_carry_the_most_heat": [{"branch": 3, "at": "q = (1/9, 0, 1/5)", "equivalent_wavevectors": 8, "frequency_cm-1": 31, "speed_km_per_s": 3.8, "lifetime_ps": 81, "percent_of_heat": 5.0}, {"branch": 3, "at": "q = (1/9, 0, 0)", "equivalent_wavevectors": 4, "frequency_cm-1": 22, "speed_km_per_s": 3.7, "lifetime_ps": 140, "percent_of_heat": 5.0}, {"branch": 3, "at": "q = (1/9, 1/9, 1/5)", "equivalent_wavevectors": 8, "frequency_cm-1": 39, "speed_km_per_s": 3.8, "lifetime_ps": 69, "percent_of_heat": 3.9}, {"branch": 2, "at": "q = (1/9, 0, 0)", "equivalent_wavevectors": 4, "frequency_cm-1": 13, "speed_km_per_s": 2.2, "lifetime_ps": 220, "percent_of_heat": 2.9}, {"branch": 1, "at": "q = (1/9, 0, 0)", "equivalent_wavevectors": 4, "frequency_cm-1": 12, "speed_km_per_s": 2.1, "lifetime_ps": 250, "percent_of_heat": 2.8}, {"branch": 2, "at": "q = (1/9, 0, 1/5)", "equivalent_wavevectors": 8, "frequency_cm-1": 17, "speed_km_per_s": 2.2, "lifetime_ps": 140, "percent_of_heat": 2.8}, {"branch": 3, "at": "q = (0, 0, 1/5)", "equivalent_wavevectors": 2, "frequency_cm-1": 20, "speed_km_per_s": 3.8, "lifetime_ps": 160, "percent_of_heat": 2.5}, {"branch": 3, "at": "q = (1/9, 1/9, 0)", "equivalent_wavevectors": 4, "frequency_cm-1": 33, "speed_km_per_s": 3.9, "lifetime_ps": 73, "percent_of_heat": 2.4}], "heat_capacity_weighted_anharmonic_linewidth_percent_of_frequency": 0.79, "cubic_forces_at_classical_thermal_displacements_percent_of_harmonic": 15, "four_phonon_percent_of_heat_carrying_phonons_scattering": 3, "tunnelling_percent_of_conductivity": 2}, "ground_state": {"method": "r²SCAN", "program": "dft", "energy_above_hull_meV_per_atom": 0, "magnetic_order": "none"}, "notes_on_the_results": {"notes": ["The conductivity would be 3% higher without four-phonon scattering, and unchanged in the relaxation-time approximation.", "Our own correction for the longest sound waves, which phono3py's mesh samples poorly, gives 14% of the conductivity.", "The grains' walls are taken to scatter every phonon. The conductivity in grains includes 0.10 W/(m K) of tunnelling, which was calculated again with the walls' scattering added to the modes' widths. The values by axis within one grain include tunnelling.", "By the fitted force constants, the lowest optical mode at Γ is 72 cm⁻¹, moving the atoms mostly perpendicular to c, with 73% of its kinetic energy on Bi and 13% on Pd; and the lowest mode of the waves that double the cell, at q = (1/2, 1/2, 0), is 43 cm⁻¹, moving the atoms mostly perpendicular to c, with 65% of its kinetic energy on Bi, 19% on Pd and 16% on Hf (16% on Hf2). A mode can be low because its atoms are heavy, so these shares needn't show which atom is held most loosely.", "A separate calculation of its harmonic spectrum, by frozen waves, found no imaginary mode at its own wavevectors."]}, "run_times": {"this_property": ["Drawing of randomly displaced supercells: 1 s on 4 vCPUs (AMD EPYC).", "r²SCAN single point, 118 runs: from 16 s (33 atoms, 12 k-points) to 84 s (55 atoms, 12 k-points) on 16 vCPUs, summing to 74 min.", "r²SCAN single point, 12 runs (33 atoms, 9 k-points): 47 to 67 s each on 4 vCPUs (Intel Xeon), summing to 12 min.", "r²SCAN DFPT permittivity and Born charges with their ground state (11 atoms, 5×5×5 k-mesh, further k-points of its own for the field's response): 2.8 min on 16 vCPUs (Intel Xeon).", "phono3py and FourPhonon, phonon Boltzmann transport with three-phonon scattering and randomly sampled four-phonon processes, after a fit of force constants to given forces (11 atoms, 810 three-phonon q-points): 3.3 min on 16 vCPUs (AMD EPYC).", "Together these used 22 vCPU-hours."]}}